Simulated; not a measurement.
{"material": "amorphous SiO₂/largely crystalline HfO₂ with an oxide layer of Eu, at 3.6×10¹⁴ cations/cm²", "family": "thinner and thicker dipole layers between amorphous silica and largely crystalline hafnia", "design": {"dopant": "Eu", "codopant": null, "share": 50, "cations": 4}, "added_cations_1e14_per_cm2": {"Eu": 3.63}, "method": "Learned potentials made this structure. NEP89 quenched the two films, and PET-MAD relaxed them, and then, with every mass set to 25 u, melted the middle of the stack at 5000 K, held it at 3200 K for 4.5 ps, cooled it to 1400 K in 9 ps and then to 100 K, and relaxed it. r²SCAN in VASP at 420 eV (PAW, Γ point, dipole correction) then relaxed it for up to 12 steps, towards 0.12 eV/Å. Atoms tagged 0 stayed where the potentials put them, and those tagged 2 moved as one body. A threshold shift is the vacuum step of a blank, which is the same stack with a layer of HfO₂, less this stack's. The learned potential is poor for open 4f shells, so it melted Y in place of Eu, and only the DFT relaxation tells the two apart. There Eu is trivalent, with its 4f electrons held in the core, so their levels are left out of the gap. Our DFT code has no PAW file of Eu, Gd or Yb with 4f in the core, so VASP calculated these cells. The undoped ones are our DFT code's. The blank's layer has as many cations as this one. What HSE06 adds to the blank is taken from a blank with eight. No cell was tested for whether bonds still join the silica to the hafnia.", "check_against_measurements": "At this dose the method failed its check. With La, Al and Y, mean shifts from the blank were 0.165 V off, where predicting no shift gives 0.166, though the three came out in the measured order. From the stack with no layer, which wasn't the check's zero, they were 0.05 V off. The measured values were interpolated or scaled from other doses, and the other elements and quantities are unchecked at this one. No measured shift was compared for Eu.", "limits": "There is no silicon channel, gate metal or fixed charge, and the layer was put at the interface by hand. The potentials have no explicit long-range electrostatics. PET-MAD's energies favour large dipoles more than r²SCAN's do, so it probably exaggerates differences between layers. The slab's free faces can set its gap. The melt's height is fixed by an assumed volume for each oxide, which the added thickness mostly repeats.", "note": "This is one small glass. Its step scatters from glass to glass by 0.6 to 1.2 V, depending on the layer, so only the mean of many is a prediction. A state's shares are of its weight inside VASP's PAW spheres, and another division would give other shares.", "zero_of_the_shifts": "The blank only adds HfO₂ to HfO₂, which should shift nothing, yet its vacuum step lies 0.21 ± 0.05 V from that of the stack with no layer, for an unknown cause. So the zero of these shifts is unsure by about that much, and those from the blank were mostly more negative than the measured ones.", "threshold_shift_of_all_cells_V": {"mean": -0.26, "standard_error": 0.078, "cells": 127, "mean_from_the_stack_with_no_layer": -0.049}, "r2SCAN": {"vacuum_step_hafnia_less_silica_eV": -1.236, "slab_gap_eV": 4.45, "highest_filled_state_shares": {"O": 0.92, "Si": 0.0, "Hf": 0.05, "Eu": 0.03}, "lowest_empty_state_shares": {"O": 0.15, "Si": 0.0, "Hf": 0.85, "Eu": 0.0}, "threshold_shift_V": 0.558, "largest_force_left_eV_per_angstrom": 0.1, "dopants": {"Eu": {"effective_coordination_number": 5.25, "oxygen_bond_angstrom": 2.315, "share_of_its_oxygens_on_Si": 0.42, "share_of_its_oxygens_on_Hf": 0.89}}, "Si_O_Si_bridges": 42, "oxygens_on_one_Si": 12, "O_O_bonds": 0}, "structure_from_the_learned_potentials": {"cell_angstrom": [10.5, 10.5, 28.0], "elements": "O Si O Si O O O O O O Si O Si O O O O Si O Si O O O Si O O Si O O O O Si Si Si O O Si O Si O O O O O O O Si Si Si O Si O Si Si O Si O O O O Si O Si Si O O O O O O Si O O Hf O O O O O O O Hf O O Hf O O Hf Hf Hf Hf O O O O O Hf O O O O O Hf O Hf Hf Hf O Hf O Hf Hf O O O Hf O Hf Hf O O O O Hf O O O O O O Hf O O Hf O O Hf O O Hf Hf O O O O O Eu O O O O Eu Eu Eu", "tags": "1000110001011011010110111001100111110001110011100010011110000100000001001121121222111222111222112121122121211221121121122122122221122211211222111111111111", "positions_angstrom": [[1.57, 3.55, 9.963], [8.499, 0.38, 6.479], [6.005, 5.307, 8.071], [9.253, 5.872, 7.014], [3.421, 2.347, 11.301], [6.826, 3.552, 10.088], [2.183, 1.842, 8.26], [8.112, 10.235, 7.922], [0.698, 2.908, 6.339], [6.43, 9.024, 9.49], [9.8, 2.844, 7.186], [9.915, 5.644, 10.553], [0.999, 2.124, 9.389], [5.594, 0.103, 7.453], [10.314, 2.098, 13.131], [1.222, 2.604, 18.491], [1.512, 9.627, 7.928], [6.599, 8.073, 10.781], [10.091, 1.973, 8.523], [9.02, 6.793, 9.898], [4.285, 4.192, 9.702], [7.318, 10.379, 5.467], [6.621, 1.069, 9.659], [3.038, 3.811, 10.698], [5.906, 1.801, 11.972], [7.854, 5.862, 6.182], [1.434, 7.113, 6.165], [9.691, 10.158, 12.327], [2.857, 8.375, 9.9], [1.994, 0.681, 5.899], [9.397, 4.352, 7.553], [9.143, 8.657, 12.046], [9.905, 1.2, 11.85], [0.05, 3.096, 14.386], [9.755, 7.483, 13.018], [5.09, 7.816, 11.327], [5.011, 2.874, 6.264], [5.503, 6.865, 5.964], [4.252, 7.87, 5.972], [7.429, 6.745, 10.346], [2.814, 8.377, 12.538], [0.588, 1.239, 10.713], [9.069, 6.907, 8.277], [4.816, 9.271, 5.256], [9.594, 8.218, 10.531], [2.693, 4.917, 11.824], [7.008, 2.093, 10.81], [2.5, 8.381, 8.32], [2.096, 2.129, 6.655], [8.59, 2.023, 6.457], [3.729, 8.736, 11.244], [5.71, 4.23, 5.683], [5.738, 3.947, 8.947], [5.178, 3.581, 16.851], [8.51, 1.85, 11.319], [4.367, 1.238, 11.977], [2.995, 5.308, 17.063], [1.685, 7.072, 7.784], [0.053, 6.23, 6.046], [9.991, 10.393, 6.173], [1.025, 9.971, 6.398], [0.242, 4.68, 13.901], [6.66, 10.376, 8.634], [6.28, 5.552, 6.47], [3.852, 8.416, 7.438], [5.303, 1.534, 5.382], [3.381, 3.003, 6.23], [5.571, 2.79, 7.809], [1.128, 8.597, 5.57], [9.793, 5.521, 16.817], [5.718, 0.02, 5.83], [2.946, 6.941, 5.479], [1.149, 5.857, 19.111], [4.68, 9.347, 17.431], [6.427, 9.278, 20.924], [1.565, 2.682, 14.942], [2.734, 8.262, 17.318], [6.425, 4.032, 20.926], [7.992, 5.352, 14.993], [8.178, 3.706, 22.737], [8.177, 8.957, 22.737], [4.675, 5.146, 21.219], [4.128, 6.602, 14.62], [10.003, 0.29, 17.034], [10.035, 1.504, 18.622], [9.926, 9.28, 20.921], [1.184, 1.263, 22.684], [8.176, 10.395, 21.211], [9.684, 6.575, 15.015], [2.974, 1.758, 18.738], [6.307, 6.606, 18.612], [9.929, 1.305, 20.73], [4.678, 1.263, 22.683], [2.923, 4.033, 20.926], [4.115, 3.173, 15.682], [6.391, 0.018, 17.163], [4.677, 10.394, 21.212], [4.183, 10.304, 11.212], [1.174, 3.704, 22.744], [9.45, 3.019, 15.56], [4.69, 5.412, 19.175], [6.426, 6.556, 20.734], [2.926, 7.81, 22.316], [6.155, 7.864, 16.93], [2.926, 2.557, 22.311], [2.917, 1.178, 15.147], [9.926, 2.559, 22.312], [6.575, 2.715, 16.711], [1.192, 9.618, 17.18], [1.172, 8.957, 22.738], [1.176, 5.144, 21.219], [8.228, 4.097, 16.738], [8.347, 7.963, 15.348], [2.929, 1.31, 20.724], [4.688, 0.28, 19.074], [9.776, 6.551, 18.585], [4.672, 3.704, 22.74], [3.036, 6.534, 18.563], [2.915, 8.228, 14.55], [9.929, 4.029, 20.925], [8.169, 1.267, 22.681], [8.089, 7.765, 18.743], [1.182, 6.516, 22.688], [1.175, 10.396, 21.211], [4.69, 7.912, 18.89], [2.931, 6.56, 20.732], [2.925, 9.284, 20.929], [9.926, 6.555, 20.734], [8.178, 6.515, 22.69], [1.262, 0.029, 19.047], [6.602, 1.441, 18.5], [6.424, 1.306, 20.725], [4.677, 8.953, 22.737], [6.427, 7.807, 22.316], [1.706, 10.005, 15.175], [8.079, 5.257, 18.84], [9.926, 7.812, 22.313], [1.335, 6.9, 14.773], [3.045, 0.592, 17.104], [6.424, 2.558, 22.309], [8.178, 5.145, 21.217], [4.676, 6.513, 22.694], [8.197, 0.233, 19.093], [4.667, 2.85, 18.264], [4.31, 9.402, 15.397], [5.974, 5.089, 16.846], [0.813, 5.977, 12.081], [7.487, 8.698, 12.033], [10.39, 8.118, 17.398], [3.888, 1.034, 13.494], [8.46, 2.668, 18.28], [2.642, 4.931, 15.104], [6.314, 6.781, 15.121], [8.244, 9.245, 17.188]]}, "structure_after_r2SCAN": {"cell_angstrom": [10.5, 10.5, 28.0], "elements": "O Si O Si O O O O O O Si O Si O O O O Si O Si O O O Si O O Si O O O O Si Si Si O O Si O Si O O O O O O O Si Si Si O Si O Si Si O Si O O O O Si O Si Si O O O O O O Si O O Hf O O O O O O O Hf O O Hf O O Hf Hf Hf Hf O O O O O Hf O O O O O Hf O Hf Hf Hf O Hf O Hf Hf O O O Hf O Hf Hf O O O O Hf O O O O O O Hf O O Hf O O Hf O O Hf Hf O O O O O Eu O O O O Eu Eu Eu", "tags": "1000110001011011010110111001100111110001110011100010011110000100000001001121121222111222111222112121122121211221121121122122122221122211211222111111111111", "positions_angstrom": [[1.585, 3.606, 9.926], [8.499, 0.38, 6.479], [6.005, 5.307, 8.071], [9.253, 5.872, 7.014], [3.492, 2.257, 10.994], [6.833, 3.584, 10.076], [2.183, 1.842, 8.26], [8.112, 10.235, 7.922], [0.698, 2.908, 6.339], [6.429, 9.025, 9.491], [9.8, 2.844, 7.186], [10.114, 5.89, 10.531], [1.012, 2.162, 9.38], [5.594, 0.103, 7.453], [10.314, 2.243, 13.062], [1.33, 2.874, 18.165], [1.512, 9.627, 7.928], [6.621, 8.074, 10.777], [10.091, 1.973, 8.523], [9.071, 6.906, 9.889], [4.291, 4.269, 9.664], [7.318, 10.379, 5.467], [6.656, 1.091, 9.626], [3.074, 3.79, 10.644], [5.942, 1.8, 11.911], [7.854, 5.862, 6.182], [1.434, 7.113, 6.165], [9.658, 10.283, 12.319], [2.852, 8.298, 9.894], [1.994, 0.681, 5.899], [9.397, 4.352, 7.553], [9.139, 8.795, 11.972], [9.931, 1.305, 11.819], [0.115, 3.285, 14.261], [9.862, 7.627, 12.84], [5.112, 7.777, 11.316], [5.011, 2.874, 6.264], [5.503, 6.865, 5.964], [4.252, 7.87, 5.972], [7.491, 6.759, 10.383], [2.781, 8.373, 12.447], [0.632, 1.284, 10.708], [9.069, 6.907, 8.277], [4.816, 9.271, 5.256], [9.48, 8.432, 10.41], [2.824, 4.794, 11.893], [7.048, 2.124, 10.767], [2.5, 8.381, 8.32], [2.096, 2.129, 6.655], [8.59, 2.023, 6.457], [3.761, 8.711, 11.202], [5.71, 4.23, 5.683], [5.738, 3.947, 8.947], [5.214, 3.889, 16.612], [8.559, 1.941, 11.237], [4.417, 1.223, 11.793], [3.259, 5.43, 16.797], [1.685, 7.072, 7.784], [0.053, 6.23, 6.046], [9.991, 10.393, 6.173], [1.025, 9.971, 6.398], [0.356, 4.848, 13.748], [6.66, 10.376, 8.634], [6.28, 5.552, 6.47], [3.852, 8.416, 7.438], [5.303, 1.534, 5.382], [3.381, 3.003, 6.23], [5.571, 2.79, 7.809], [1.128, 8.597, 5.57], [9.886, 5.774, 16.594], [5.718, 0.02, 5.83], [2.946, 6.941, 5.479], [1.282, 6.143, 18.794], [4.812, 9.636, 17.122], [6.546, 9.616, 20.607], [1.634, 2.832, 14.769], [2.828, 8.428, 16.872], [6.543, 4.369, 20.608], [8.1, 5.556, 14.756], [8.296, 4.043, 22.419], [8.295, 9.294, 22.42], [4.793, 5.484, 20.902], [4.205, 6.822, 14.402], [10.173, 0.574, 16.749], [10.133, 1.806, 18.312], [10.044, 9.617, 20.604], [1.302, 1.601, 22.367], [8.294, 10.732, 20.894], [9.801, 6.717, 14.778], [3.064, 2.022, 18.443], [6.419, 6.914, 18.298], [10.047, 1.643, 20.413], [4.796, 1.601, 22.366], [3.042, 4.37, 20.609], [4.232, 3.305, 15.42], [6.469, 0.324, 16.867], [4.796, 10.731, 20.895], [4.268, 10.25, 11.103], [1.292, 4.041, 22.427], [9.534, 3.258, 15.448], [4.825, 5.718, 18.881], [6.545, 6.893, 20.417], [3.044, 8.147, 21.998], [6.284, 8.158, 16.614], [3.044, 2.894, 21.994], [3.002, 1.369, 14.938], [10.045, 2.897, 21.995], [6.64, 3.024, 16.514], [1.306, 9.893, 16.951], [1.29, 9.294, 22.421], [1.294, 5.482, 20.901], [8.27, 4.393, 16.551], [8.525, 8.168, 15.061], [3.047, 1.647, 20.407], [4.815, 0.569, 18.786], [9.889, 6.843, 18.303], [4.79, 4.041, 22.422], [3.16, 6.751, 18.223], [2.982, 8.398, 14.515], [10.048, 4.366, 20.608], [8.287, 1.604, 22.364], [8.193, 8.034, 18.431], [1.301, 6.854, 22.371], [1.293, 10.733, 20.894], [4.759, 8.188, 18.533], [3.049, 6.897, 20.414], [3.043, 9.622, 20.612], [10.044, 6.893, 20.417], [8.296, 6.853, 22.372], [1.383, 0.335, 18.775], [6.696, 1.729, 18.218], [6.543, 1.644, 20.408], [4.796, 9.291, 22.42], [6.545, 8.145, 21.999], [1.792, 10.213, 14.964], [8.162, 5.549, 18.549], [10.045, 8.149, 21.996], [1.418, 7.04, 14.551], [3.16, 0.765, 16.872], [6.542, 2.896, 21.992], [8.296, 5.483, 20.899], [4.795, 6.85, 22.376], [8.31, 0.542, 18.787], [4.72, 3.135, 18.018], [4.427, 9.657, 15.115], [6.075, 5.37, 16.567], [1.138, 6.308, 11.975], [7.471, 8.726, 12.053], [10.534, 8.402, 17.2], [3.845, 1.128, 13.268], [8.554, 2.956, 18.041], [2.763, 5.05, 14.766], [6.447, 7.077, 14.736], [8.365, 9.54, 16.844]]}, "run_times": ["melt and quench of 2 cells with the learned potential PET-MAD, 64 runs (154 atoms): 1,886 to 5,614 s each on 4 vCPUs (AMD EPYC, Intel Xeon).", "r²SCAN relaxation in VASP, 127 runs (154 atoms): 874 to 3,984 s each on 16 vCPUs (AMD EPYC, Intel Xeon).", "HSE06 single point in VASP, 4 runs (154 atoms): 1,485 to 1,872 s each on 16 vCPUs (AMD EPYC, Intel Xeon)."]}